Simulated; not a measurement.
{"formula": "SrCa2In2Ge", "space_group": "Cmcm", "property": "electric field gradients and quadrupole couplings", "method": {"name": "r²SCAN", "program": "dft", "known_error": "In our tests on 74 crystals, 83 quadrupole couplings of various elements lay typically 10% from the measured ones, and within 25% four times in five, though small ones can be far off."}, "notes": ["The gradients are for atoms at rest. Vzz is the tensor's principal value of largest size. A coupling is the size of eQVzz/h, for the isotope's tabulated quadrupole moment Q (Stone, IAEA, INDC(NDS)-0833, 2021).", "Spin–orbit coupling is left out, which can move the gradients at and beside In. In our tests it moved some heavy elements' by next to nothing, and Bi's in Bi₂Se₃ by over half."], "caution": "Some of these results are doubtful; see the notes after them.", "values": {"sites": {"Sr": {"Vzz_1e21_V_per_m2": 1.35, "asymmetry": 0.76, "isotope": "87Sr", "quadrupole_coupling_size_MHz": 9.94, "highest_NQR_line_MHz": 1.58}, "Ca": {"Vzz_1e21_V_per_m2": 0.7, "asymmetry": 0.29, "isotope": "43Ca", "quadrupole_coupling_size_MHz": 0.687, "highest_NQR_line_MHz": 0.146}, "In": {"Vzz_1e21_V_per_m2": -9.79, "asymmetry": 0.48, "Vzz_axis": "at 83° to its shortest bond (to Ge)", "isotope": "115In", "quadrupole_coupling_size_MHz": 183, "highest_NQR_line_MHz": 29.9}, "Ge": {"Vzz_1e21_V_per_m2": -5.82, "asymmetry": 0.83, "isotope": "73Ge", "quadrupole_coupling_size_MHz": 27.6, "highest_NQR_line_MHz": 4.33}}}, "structure": {"cell": {"a": 4.571, "b": 11.782, "c": 13.56}, "sites": [["Sr", "4c", 0, 0.1554, 0.25], ["Ca", "8f", 0, 0.131, 0.5965], ["In", "8f", 0, 0.4198, 0.5823], ["Ge", "4c", 0, 0.4367, 0.25]], "relaxed_in": "r²SCAN", "starting_structure": "a calculated one from the Materials Project"}, "ground_state": {"method": "r²SCAN", "program": "dft", "energy_above_hull_meV_per_atom": 60, "magnetic_order": "none"}, "notes_on_the_results": {"notes": ["By Löwdin's projections, In's p orbital along the axis of Vzz holds 0.90 electrons, and the two across it 0.76 each on average. These counts move charge from anions to cations, so they compare only between sites with like neighbours, and to about 0.03 electron. In our tests an imbalance of under 0.2 electron followed the gradient poorly.", "At Sr, Ca and Ge, a coarser mesh of k-points may change the gradient by up to a quarter, or by 0.04 × 10²¹ V/m² where it is small.", "Where the asymmetry is near 1, Vzz's sign and axis say little."]}, "run_times": {"this_property": ["r²SCAN single point with electric field gradients, 2 runs (12 atoms): 12 s (288 k-points) and 14 s (576 k-points) on 16 vCPUs (AMD EPYC).", "r²SCAN single point (12 atoms, 288 k-points): 20 s on 16 vCPUs (AMD EPYC).", "Together these used 12 vCPU-minutes."]}}